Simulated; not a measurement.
{"formula": "RhAs2", "space_group": "Pnnm", "property": "orbital make-up of the electronic states", "method": {"name": "r²SCAN, with Löwdin's projections of the states", "program": "our DFT code", "known_error": "In our tests on 61 crystals, our DFT code and VASP agreed within 0.05 eV on a centre and 1 point on a share nine times in ten, but another choice of orbitals often changes a share by 10 to 60% of itself, and typically moves a centre by 0.1 eV, or by 0.3 for an early metal's d and 0.7 for a metal's p."}, "notes": ["Our DFT code projects the states on free atoms' orbitals, made orthogonal by Löwdin's method, and our own script averages over energy, so counts and shares are approximate.", "A shell's centre is the mean energy of the middle 80% of its filled states, over all its element's atoms, and its marks are the means around their 10% and 90% points. Its count includes its share of the bonds, so a formally empty shell has one too.", "Energies are from the Fermi level, and states are counted down to −12 eV, or −17 for As 4s and As 4p. A shell may have gaps between its marks, so its centre is a mean and needn't be a level. Weight in a distant band can pull a mark far out, and the centre too.", "Densities of states are of both spins, and are converged to about 5%, except beside narrow peaks and in dips. Those at the Fermi level are averaged over about 0.1 eV, so beside a steep edge they take in its tail.", "The rest of the states lies in shells that aren't named, such as most elements' outer s, or in no orbital, as between the atoms. Most metals' empty p shells aren't projected on, so their neighbours' counts and shares take in part of that weight."], "caution": "The crystal's structure or ground state is in some doubt; see the notes after the results.", "values": {"filled_shells": {"Rh 4d": {"electrons_per_atom": 8.2, "centre_eV": -3.06, "lower_mark_eV": -5.3, "upper_mark_eV": -1.2}, "As 4s": {"electrons_per_atom": 1.7, "centre_eV": -11.22, "lower_mark_eV": -13.2, "upper_mark_eV": -6.5}, "As 4p": {"electrons_per_atom": 3.3, "centre_eV": -3.63, "lower_mark_eV": -7.1, "upper_mark_eV": -1.0}}, "states_at_the_fermi_level_per_eV_per_atom": 0.29, "mean_states_per_eV_per_atom_in_ranges_from_the_fermi_level": {"−1.5 to 0 eV": 0.53, "−0.3 to 0 eV": 0.31, "0 to 0.3 eV": 0.27, "0 to 1.5 eV": 0.23}, "shares_at_the_fermi_level_percent": {"As 4p": 54, "Rh 4d": 39, "As 4s": 4, "the rest": 3}, "states_at_the_fermi_level_per_eV_per_atom_of_its_element": {"Rh 4d": 0.33, "As 4s": 0.017, "As 4p": 0.23}}, "structure": {"cell": {"a": 5.19, "b": 6.111, "c": 3.324}, "sites": [["Rh", "2a", 0, 0, 0], ["As", "4g", 0.1813, 0.3704, 0]], "relaxed_in": "r²SCAN", "starting_structure": "a calculated one from the Alexandria database"}, "ground_state": {"method": "r²SCAN", "program": "our DFT code", "energy_above_hull_meV_per_atom": 44, "magnetic_order": "none"}, "notes_on_the_results": {"notes": ["Within 1.5 eV of the Fermi level the density of states, per eV and atom and averaged over about 0.1 eV, is highest (0.88) at −1.30 eV. Within 1.5 eV of the Fermi level it is lowest (0.19) at +0.85 eV.", "The remaining notes are on the crystal's structure and ground state.", "The crystal lies 44 meV per atom above another structure of this formula, one from the Materials Project in space group P2_1/c."]}, "run_times": {"this_property": ["Our DFT code, r²SCAN single point with density of states (6 atoms, 462 k-points, 2,860-point k-mesh for the density of states): 19 s on 16 vCPUs (Intel Xeon)."]}}